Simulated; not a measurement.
{"material": "Im-3m V(100) on I4₁md NbAs(001)", "family": "joints between two conductors", "design": {"substrate": "NbAs", "film": "V", "fit": 1}, "method": "One abrupt interface between two stoichiometric slabs in vacuum, at 0 K, with the film strained to the substrate. Indices are on the axes of each space group's standard setting. Each crystal was relaxed beforehand in r²SCAN+rVV10 in VASP. The learned potential PET-MAD ranked its faces and endings, and with D3 chose the arrangement, and but for magnetic metals and some other magnets set the film's thinning and inner displacements and each slab's far face, which DFT holds as they are. On earlier builds of our DFT code (PAW, 480 eV, dipole correction), r²SCAN+rVV10 first relaxed up to 6 Å on each side of the interface, and the same atoms of each slab alone, for up to three pairs of endings. The reported pair is the one that then had the highest work of separation less the cost of its two cuts, which is the potential's. The (001) of NbAs is cut with its metal outermost. Wherever its bare slab's outer plane isn't yet wholly of As, the method starts that slab again with its outer bilayer slid and turned over, so that each Nb lies over an atom of As in the next bilayer, and each As over one of Nb. The film is then joined to the substrate again. PET-MAD, with D3, tries 48 placings of the two relaxed slabs as rigid bodies, and r²SCAN+rVV10 relaxes the best. That cell ends 0.23 J/m² below the first, so it's reported, and its positions from the learned potential are that placing's. In the reported joined cell, NbAs's outer plane is wholly of As. The other bare slab is the search's own, and may not be its lowest.", "check_against_measurements": {"summary": "The works were compared with published values for 30 pairs. The 6 pairs of solid elements, whose values rest on estimated surface energies, were 0.27 J/m² off (root mean square), but the 24 of a metal on a carbide, nitride or boride, mostly measured as liquid drops and then raised by 28% (the median by which the solid metals' calculated surface energies exceed their liquids' measured surface tensions), were 1.3 J/m² too high on average, and their differences hardly beat predicting none (1.15 against 1.26 J/m²). The work functions of 41 faces, nearly all of elements, were 0.31 eV off, and 0.11 eV too low on average. Works between other compounds, and the distance, are unchecked. About a fifth of the library was added after this comparison: most of its magnets, ordered alloys and semimetals, every crystal of over 24 atoms, and those with Pr, Nd or a noble gas.", "properties": {"work of separation": {"bar": "missed, with an error in a change of 1.18 J/m², against a bar of 0.45 and 1.44 for predicting no change", "least_change_taken_as_resolved": "1.45 J/m²"}, "contact potential": {"bar": "missed, with an error in a change of 0.41 eV, against a bar of 0.30 and 0.82 for predicting no change", "least_change_taken_as_resolved": "0.45 eV"}}}, "warnings": ["V is taken to have no magnetic order, and so has no spin here, whether or not r²SCAN would give it a moment.", "Nothing tests how far the two crystals would react in time, or whether this interface could be grown. Other faces, endings or oxygen contents can give very different values."], "caution": "Some of these results are doubtful; see the notes after them.", "substrate": {"formula": "NbAs", "space_group": "I4_1md", "lattice_lengths_A": [3.454, 3.454, 11.718], "face": "(001)", "cells_in_the_ending": 1, "outer_planes_before_relaxing": "Nb, As at 1.0 Å, Nb at 2.9 Å", "on_the_relaxed_bare_face": "each element's outermost atom lies at a depth of 0.0 Å for As and 1.0 Å for Nb", "bare_work_function_eV": 4.43}, "film": {"formula": "V", "space_group": "Im-3m", "lattice_lengths_A": [2.979, 2.979, 2.979], "face": "(100)", "cells_in_the_ending": 1, "outer_planes_before_relaxing": "V, V at 1.5 Å, V at 3.0 Å", "note": "The lattice lengths are the unstrained crystal's, and the bare levels the strained film's.", "bare_work_function_eV": 3.74}, "fit": "5 cells of V(100) on 4 of NbAs(001), with [012] along [010], in 47.7 Å² and 72 atoms; the film is strained by +3.7% and +3.7% in the plane and −3.5% along its normal", "values": {"work_of_separation_J_per_m2": 3.0, "shortest_distance_across_A": 2.37, "contact_potential_eV": -0.69}, "standard_errors": {}, "definitions": {"work_of_separation_J_per_m2": "The energy to part the interface into two relaxed slabs, with the film still strained.", "shortest_distance_across_A": "The shortest distance between an atom of the substrate and one of the film.", "contact_potential_eV": "The film's work function less the substrate's, on the bare faces that join."}, "search": ["the learned potential PET-MAD, with D3's dispersion, relaxed 32 placings, and has a work of separation of 5.07 J/m² for the first joined cell, against its own bare slabs", "NbAs ends, before relaxing and in one cell of its face, in Nb, As at 1.0 Å, Nb at 2.9 Å"], "other_endings": [], "bonding": "shortest distance across 2.37 Å (V–As, the film's atom first); contacts within 1.17 times their covalent radii and 0.7 Å of both atoms' shortest: V–As 29.3 per nm² at 2.37–3.04 Å, V–Nb 2.1 per nm² at 2.76 Å", "structure": {"cell_A": [[6.907, 0.0, 0.0], [0.0, 6.907, 0.0], [0.0, 0.0, 34.56]], "symbols": "As Nb As Nb As Nb As Nb As Nb As Nb As Nb As Nb As Nb As Nb As Nb As Nb As Nb As Nb As Nb As Nb V V V V V V V V V V V V V V V V V V V V V V V V V V V V V V V V V V V V V V V V", "substrate_atoms": 32, "positions_from_the_learned_potential_A": [[1.72, 1.72, 6.63], [0.0, 6.9, 7.56], [0.0, 1.72, 9.55], [1.73, 6.9, 10.53], [0.0, 6.9, 12.46], [1.73, 1.72, 13.4], [5.18, 1.72, 16.17], [0.0, 6.9, 15.22], [1.72, 5.17, 6.63], [0.0, 3.45, 7.56], [0.0, 5.17, 9.55], [1.73, 3.45, 10.53], [0.0, 3.45, 12.46], [1.73, 5.18, 13.4], [1.73, 5.18, 16.17], [3.45, 6.9, 15.22], [5.18, 1.72, 6.63], [3.45, 6.9, 7.56], [3.45, 1.72, 9.55], [5.18, 6.9, 10.53], [3.45, 6.9, 12.46], [5.18, 1.72, 13.4], [5.18, 5.18, 16.17], [3.45, 3.45, 15.22], [5.18, 5.17, 6.63], [3.45, 3.45, 7.56], [3.45, 5.17, 9.55], [5.18, 3.45, 10.53], [3.45, 3.45, 12.46], [5.18, 5.18, 13.4], [1.73, 1.72, 16.17], [0.0, 3.45, 15.22], [0.66, 2.11, 27.93], [2.73, 1.43, 26.69], [0.66, 2.12, 25.23], [1.35, 4.19, 23.76], [0.66, 2.12, 22.4], [1.35, 4.19, 20.96], [0.65, 2.12, 19.5], [1.34, 4.19, 18.29], [2.04, 6.26, 27.93], [4.11, 5.57, 26.69], [2.04, 6.26, 25.23], [2.73, 1.43, 23.76], [2.04, 6.26, 22.4], [2.73, 1.43, 20.96], [2.04, 6.26, 19.5], [2.73, 1.42, 18.29], [4.8, 0.73, 27.93], [6.87, 0.05, 26.69], [4.8, 0.74, 25.23], [5.49, 2.81, 23.76], [4.8, 0.73, 22.4], [5.49, 2.81, 20.96], [4.8, 0.73, 19.5], [5.49, 2.81, 18.29], [6.18, 4.88, 27.93], [1.35, 4.19, 26.69], [6.18, 4.88, 25.23], [6.88, 0.04, 23.76], [6.18, 4.88, 22.4], [6.87, 0.04, 20.96], [6.18, 4.88, 19.5], [6.87, 0.04, 18.29], [3.42, 3.5, 27.93], [5.49, 2.81, 26.69], [3.42, 3.5, 25.23], [4.11, 5.57, 23.76], [3.42, 3.5, 22.4], [4.11, 5.57, 20.96], [3.42, 3.5, 19.5], [4.11, 5.57, 18.29]], "relaxed_positions_A": [[1.72, 1.72, 6.63], [0.0, 6.9, 7.56], [0.0, 1.72, 9.55], [1.73, 6.9, 10.53], [0.0, 6.9, 12.44], [1.75, 1.71, 13.42], [5.13, 1.46, 16.36], [-0.03, 6.87, 15.1], [1.72, 5.17, 6.63], [0.0, 3.45, 7.56], [0.0, 5.17, 9.55], [1.73, 3.45, 10.53], [0.0, 3.44, 12.47], [1.72, 5.15, 13.42], [1.76, 5.37, 16.26], [3.46, 6.9, 15.21], [5.18, 1.72, 6.63], [3.45, 6.9, 7.56], [3.45, 1.72, 9.55], [5.18, 6.9, 10.53], [3.45, 6.89, 12.47], [5.18, 1.73, 13.44], [5.51, 5.12, 16.5], [3.5, 3.46, 15.54], [5.18, 5.17, 6.63], [3.45, 3.45, 7.56], [3.45, 5.17, 9.55], [5.18, 3.45, 10.53], [3.46, 3.44, 12.52], [5.16, 5.17, 13.44], [1.53, 1.75, 16.22], [-0.04, 3.44, 15.2], [0.66, 2.14, 27.74], [2.73, 1.45, 26.5], [0.66, 2.14, 25.04], [1.35, 4.21, 23.57], [0.67, 2.16, 22.2], [1.34, 4.18, 20.77], [0.67, 2.09, 19.37], [1.19, 3.85, 18.0], [2.04, 6.28, 27.74], [4.11, 5.59, 26.5], [2.04, 6.28, 25.04], [2.73, 1.45, 23.57], [2.04, 6.29, 22.19], [2.8, 1.47, 20.79], [1.96, 6.26, 19.34], [3.02, 1.35, 18.03], [4.8, 0.76, 27.74], [6.87, 0.07, 26.5], [4.8, 0.76, 25.04], [5.49, 2.83, 23.57], [4.8, 0.78, 22.19], [5.49, 2.91, 20.8], [4.87, 0.8, 19.32], [5.49, 3.08, 18.06], [6.18, 4.9, 27.74], [1.35, 4.21, 26.5], [6.18, 4.9, 25.04], [6.87, 0.07, 23.57], [6.19, 4.92, 22.18], [6.87, 0.09, 20.67], [6.13, 5.0, 19.28], [6.94, 0.11, 17.85], [3.42, 3.52, 27.74], [5.49, 2.83, 26.5], [3.42, 3.52, 25.04], [4.11, 5.59, 23.57], [3.42, 3.54, 22.22], [4.06, 5.61, 20.77], [3.39, 3.51, 19.35], [3.72, 5.61, 18.0]], "largest_force_eV_per_A": 0.063}, "notes_on_the_results": {"warnings": ["The joined cell has rearranged, moving an atom of Nb in NbAs by 2.1 Å, and another search could end elsewhere.", "Alone, the slab of NbAs has rearranged, moving an atom of Nb by 2.1 Å, much as in the joined cell. Its bare levels are that slab's, and the work is measured against it.", "The new slab is one more start, and not a search of the face's reconstructions, and the second joined cell is one more placing. A lower joined cell would have a higher work, and could have another line-up and dipole. The comparison with measurements had each search's own bare slabs and joined cell, so it doesn't test a work that is found this way."]}, "run_times": ["structure search with the learned potential PET-MAD and D3 (72 atoms): 107 s on 16 vCPUs (AMD EPYC).", "r²SCAN+rVV10 relaxation of a slab in our DFT code, 3 runs (32 to 72 atoms): 23 to 155 s each on 16 vCPUs (AMD EPYC, Intel Xeon).", "r²SCAN+rVV10 single point of a slab in our DFT code, 3 runs (32 to 72 atoms): 28 to 252 s each on 16 vCPUs (AMD EPYC, Intel Xeon).", "r²SCAN+rVV10 single point of a slab in our DFT code, 2 runs (72 atoms): 326 to 344 s each on 16 vCPUs (Intel Xeon).", "r²SCAN+rVV10 single point of a slab in our DFT code, 3 runs (32 to 40 atoms): 29 to 47 s each on 8 vCPUs (AMD EPYC).", "r²SCAN+rVV10 relaxation of a slab in our DFT code, 2 runs (32 to 72 atoms): 33 to 157 s each on 8 vCPUs (AMD EPYC).", "search of a film's placings with the learned potential PET-MAD and D3 (72 atoms): 64 s on 16 vCPUs (AMD EPYC)."]}